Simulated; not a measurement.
{"formula": "SnS2", "space_group": "Fd-3m", "property": "lattice thermal conductivity", "of": {"temperature_K": 600}, "method": {"name": "the phonons' Boltzmann equation with three-phonon, four-phonon and isotope scattering, and wave-like tunnelling between branches, on forces from r²SCAN", "program": "The DFT code, phono3py 4.13 and FourPhonon 1.3, with our own scripts for the force constants", "known_error": "In our test of r²SCAN near 300 K on 7 crystals with such strongly damped phonons, it was typically a factor of 1.4 from the measured value, and mostly too low."}, "notes": ["The conductivity is a mean over directions, for the perfect lattice as it is at 0 K, whether or not that survives to this temperature.", "The force constants were fitted to the forces in 48 randomly displaced supercells, with Born charges found by perturbation theory with r²SCAN.", "The strongest bonds set the cubic forces' share, which says little of a loosely held atom.", "The carriers' medians are weighted by the heat that each mode carries, and that of the free path needn't be the product of the other two. These medians follow whichever modes still carry the heat, so more scattering can raise them.", "Branches are counted from the lowest at each wavevector.", "The phonons' mesh has 729 wavevectors, and a listed mode's share of the heat is that of all its equivalent wavevectors together. The modes nearest Γ also stand for the longer waves that the mesh misses, so their shares, and those of the lowest frequencies, depend on the mesh.", "Tunnelling between branches is in the conductivity, and is left out of the shares of the heat and of the medians.", "The grains' walls are taken to scatter every phonon.", "Wavevectors q are in the reciprocal axes of the conventional cell.", "The values leave out spin–orbit coupling.", "The remaining notes are on the crystal's structure and ground state.", "The gap in r²SCAN is typically 20 to 30% too narrow, by our tests."], "caution": "Some of these results are doubtful; see the notes after them.", "values": {"conductivity_W_per_m_K": 3.2, "isotopically_pure_conductivity_W_per_m_K": 3.2, "conductivity_in_100_nm_grains_W_per_m_K": 2.1, "frequency_below_which_heat_is_carried_in_100_nm_grains_cm-1": {"50%": 49, "90%": 155}, "percent_of_heat_by_the_lowest_three_branches_in_100_nm_grains": 77, "lattice_thermal_diffusivity_mm2_per_s": 1.9, "isochoric_heat_capacity_MJ_per_m3_K": 1.7, "heat_carriers": {"median_free_path_nm": 49, "median_speed_km_per_s": 2.2, "median_lifetime_ps": 15, "percent_of_heat_capacity_that_carries_half_the_heat": 0.62}, "frequency_below_which_heat_is_carried_cm-1": {"50%": 40, "90%": 76}, "percent_of_heat_by_frequency_cm-1": {"0 to 20": 10, "20 to 40": 39, "40 to 60": 28, "60 to 80": 14, "80 to 100": 2, "100 to 120": 0, "120 to 140": 0, "140 to 160": 1, "160 to 180": 1, "180 to 200": 1, "over 200": 4}, "percent_of_heat_by_branch": {"1": 24, "2": 33, "3": 28, "4": 3, "5": 2, "6": 3, "7 to 36": 7}, "modes_that_carry_the_most_heat": [{"branch": 3, "at": "q = (1/9, 1/9, 1/9)", "equivalent_wavevectors": 8, "frequency_cm-1": 29, "speed_km_per_s": 4.6, "lifetime_ps": 43, "percent_of_heat": 9.0}, {"branch": 3, "at": "q = (2/9, 0, 0)", "equivalent_wavevectors": 6, "frequency_cm-1": 29, "speed_km_per_s": 3.9, "lifetime_ps": 48, "percent_of_heat": 5.3}, {"branch": 2, "at": "q = (1/9, 1/9, 1/9)", "equivalent_wavevectors": 8, "frequency_cm-1": 14, "speed_km_per_s": 2.2, "lifetime_ps": 100, "percent_of_heat": 5.1}, {"branch": 1, "at": "q = (1/9, 1/9, 1/9)", "equivalent_wavevectors": 8, "frequency_cm-1": 14, "speed_km_per_s": 2.2, "lifetime_ps": 100, "percent_of_heat": 5.1}, {"branch": 3, "at": "q = (1/3, 1/9, 1/9)", "equivalent_wavevectors": 24, "frequency_cm-1": 49, "speed_km_per_s": 3.4, "lifetime_ps": 15, "percent_of_heat": 3.8}, {"branch": 2, "at": "q = (2/9, 0, 0)", "equivalent_wavevectors": 6, "frequency_cm-1": 20, "speed_km_per_s": 2.7, "lifetime_ps": 70, "percent_of_heat": 3.7}, {"branch": 1, "at": "q = (2/9, 0, 0)", "equivalent_wavevectors": 6, "frequency_cm-1": 20, "speed_km_per_s": 2.7, "lifetime_ps": 70, "percent_of_heat": 3.7}, {"branch": 1, "at": "q = (1/3, 1/9, 1/9)", "equivalent_wavevectors": 24, "frequency_cm-1": 30, "speed_km_per_s": 2.7, "lifetime_ps": 22, "percent_of_heat": 3.6}], "heat_capacity_weighted_anharmonic_linewidth_percent_of_frequency": 4.2, "cubic_forces_at_classical_thermal_displacements_percent_of_harmonic": 22, "four_phonon_percent_of_heat_carrying_phonons_scattering": 7, "tunnelling_percent_of_conductivity": 10}, "structure": {"origin_choice": 2, "cell": {"a": 10.44}, "sites": [["Sn", "16c", 0, 0, 0], ["S", "32e", 0.2469, 0.2469, 0.2469]], "relaxed_in": "r²SCAN", "starting_structure": "a calculated one from the Materials Project"}, "ground_state": {"method": "r²SCAN", "program": "dft", "energy_above_hull_meV_per_atom": 0, "magnetic_order": "none"}, "notes_on_the_results": {"notes": ["The conductivity would be 7% higher without four-phonon scattering, and unchanged in the relaxation-time approximation.", "Our own correction for the longest sound waves, which phono3py's mesh samples poorly, gives 14% of the conductivity.", "Tunnelling isn't calculated again for the mean values without four-phonon scattering, with one isotope of each element and in grains, but is held at 0.31 W/(m K).", "By the fitted force constants, the lowest optical mode at Γ is 64 cm⁻¹, with 82% of its kinetic energy on Sn and 18% on S; and the lowest mode of the waves that double the cell, at L, is 40 cm⁻¹, moving the atoms mostly across the wavevector, with 70% of its kinetic energy on Sn and 30% on S.", "At 600 K its phonons are strongly damped. Heat then also shifts their frequencies, which is left out, and can change the value by a third or more.", "A separate calculation of its harmonic spectrum, by frozen waves, found no imaginary mode at its own wavevectors."]}, "run_times": {"this_property": ["Drawing of randomly displaced supercells: 1 s on 4 vCPUs (AMD EPYC).", "r²SCAN single point, 50 runs: from 17 s (36 atoms, 12 k-points) to 2.3 min (60 atoms, 9 k-points) on 4 vCPUs, summing to 38 min.", "r²SCAN single point, 2 runs (60 atoms, 12 k-points): 3 s each on one H100 GPU.", "r²SCAN DFPT permittivity and Born charges with their ground state (12 atoms, 4×4×4 k-mesh, further k-points of its own for the field's response): 22 s on 4 vCPUs (AMD EPYC 9R45).", "phono3py and FourPhonon, phonon Boltzmann transport with three-phonon scattering and randomly sampled four-phonon processes, after a fit of force constants to given forces (12 atoms, 729 three-phonon q-points): 65 s on 16 vCPUs (AMD EPYC).", "Together these used 2.9 vCPU-hours and 6 s of an H100."]}}